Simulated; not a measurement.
{"formula": "RbNaHg2Br6", "space_group": "R-3", "property": "spin–orbit splittings at the band edges", "method": {"name": "r²SCAN with spin–orbit coupling", "program": "dft", "known_error": "In our tests on 11 semiconductors with no atom heavier than tellurium, r²SCAN's split-off energies were typically 5% under the measured ones (in Carrier and Wei, arXiv:cond-mat/0403409), while its gaps are usually too narrow, and its spin splittings have had only one test against measurement (Sakano et al., arXiv:1205.3005)."}, "notes": ["The bands, and so the gap, were made self-consistent with spin–orbit coupling, with no atom moved.", "The crystal has an inversion, which with time reversal keeps every level twofold, so no band's spins are split.", "Coordinates of k are in the reciprocal axes of the conventional cell.", "The remaining notes are on the crystal's structure and ground state.", "The gap of a halide in r²SCAN+rVV10 is typically 25 to 35% too narrow, by our tests.", "With spin–orbit coupling a gap in r²SCAN+rVV10 is usually too narrow, so it needn't be nearer the real one than the gap without."], "caution": "The crystal's structure or ground state is in some doubt; see the notes after the results.", "values": {"r²SCAN_gap_without_the_coupling_eV": 2.61, "r²SCAN_gap_with_the_coupling_eV": 2.49, "valence_top_at": "zone-boundary point k = (0, 0, 1.5)", "conduction_bottom_at": "Γ", "valence_spin_splitting_meV": 0, "valence_spin_splitting_coefficient_α_eV_Å": 0, "conduction_spin_splitting_meV": 0, "conduction_spin_splitting_coefficient_α_eV_Å": 0}, "structure": {"cell": {"a": 7.08, "c": 24.668}, "sites": [["Rb", "3a", 0, 0, 0], ["Na", "3b", 0, 0, 0.5], ["Hg", "6c", 0, 0, 0.168], ["Br", "18f", -0.0003, 0.343, 0.4348]], "relaxed_in": "r²SCAN+rVV10", "starting_structure": "a calculated one from the Alexandria database"}, "ground_state": {"method": "r²SCAN+rVV10", "program": "dft", "energy_above_hull_meV_per_atom": 47, "magnetic_order": "none"}, "repeats": [{"of": "a study of the band edges with spin–orbit coupling", "report": ["It gave no result. The electrons did not reach self-consistency."]}], "notes_on_the_results": {"notes": ["Without the coupling, neither edge is a threefold level that lies clear of the other bands, so no split-off energy is given.", "The remaining notes are on the crystal's structure and ground state.", "The crystal's relaxation moved far from the starting structure."]}, "run_times": {"this_property": ["r²SCAN single point, 2 runs (10 atoms): 6 s (25 k-points) and 14 s (128 k-points) on 4 vCPUs (Intel Xeon).", "r²SCAN single point with band energies, 2 runs (10 atoms, 25 k-points): 14 s (bands at 6 k-points) and 15 s (bands at 50 k-points) on 4 vCPUs (Intel Xeon).", "r²SCAN+SOC single point with band energies (10 atoms, 25 k-points, with a search for the band edges over many further k-points): 11 s on 16 vCPUs (Intel Xeon).", "Together these used 6.2 vCPU-minutes."]}}